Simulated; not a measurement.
{"formula": "RbCuZrSe3", "space_group": "Cmcm", "property": "a calculation that gave no result", "of": "the paramagnet's gap, local moments and mass enhancement, from its d electrons' repulsion", "method": {"name": "DFT+DMFT, starting from the crystal as relaxed in r²SCAN+rVV10", "program": "Quantum ESPRESSO 7.5", "settings": {"double_counting": "fixed", "kelvin": 600, "anion_u": true}, "in_general": "Dynamical mean-field theory solves open d shells' density–density repulsion by quantum Monte Carlo, without magnetic order, spin–orbit coupling or correlations between atoms. It starts from DFT, with a fixed U lowering anions' p levels. U is from linear response (±0.5 eV), and J 70% of the atom's. Gaps are mostly within 1 eV of measurement (Fe₂O₃'s is nearly doubled), γ within about threefold. Some Mott insulators stay metallic. Its bands are r²SCAN's, or PBEsol's if that loop fails, lets a d count run away or loses a high spin. In our tests its gaps on r²SCAN's and PBEsol's bands differed by up to about 0.8 eV, either way. On r²SCAN's its γ was lower in 9 of 10 metals, typically by 15%, and so further below measurement in 8. On r²SCAN's bands over a third of the high-spin oxides of Mn, Fe and Co didn't settle, and so got no values. On PBEsol's, the fluoride MnF₂'s gap is 2 to 4 eV too narrow. Quantum ESPRESSO gives the bands and U. TRIQS gives the orbitals and lattice sums, and w2dynamics the Monte Carlo, which TRIQS repeats. Our own scripts run the loop, fit the self-energy, and derive gaps, masses and γ."}, "notes": ["Its times may leave out other runs that it had begun."], "structure": {"cell": {"a": 3.891, "b": 15.067, "c": 10.187}, "sites": [["Rb", "4c", 0, 0.2543, 0.25], ["Cu", "4c", 0, 0.5346, 0.25], ["Zr", "4a", 0, 0, 0], ["Se", "4c", 0, 0.9374, 0.25], ["Se", "8f", 0, 0.3791, 0.5518]], "relaxed_in": "r²SCAN+rVV10", "starting_structure": "a calculated one from the Alexandria database"}, "notes_on_the_results": {"notes": ["In PBEsol without spin, the d shell of Cu has under 0.25 states in the nearest 1.5 eV of the filled bands or of the empty ones. That is this method's cut-off, so it finds no open shell to correlate."]}, "run_times": {"this_calculation": ["Quantum ESPRESSO, PBEsol ground state with its orbital projections (12 atoms): 57 s on 16 vCPUs (AMD EPYC)."]}}